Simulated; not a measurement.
{"formula": "CrW3S8", "space_group": "P-6m2", "property": "lattice thermal conductivity", "of": {"temperature_K": 300}, "method": {"name": "the phonons' Boltzmann equation with three-phonon, four-phonon and isotope scattering but none by electrons or spins, and wave-like tunnelling between branches, on forces from r²SCAN+rVV10", "program": "The DFT code, phono3py 4.13 and FourPhonon 1.3, with our own scripts for the force constants", "known_error": "In our test of r²SCAN+rVV10 near 300 K on 14 crystals of layers or chains, and none of molecules, it was typically a factor of 1.4 from the measured value, and mostly too high. None of those was a metal or a magnet, or held hydrogen."}, "notes": ["Cr and W are ordered here on sites with like surroundings, over which a real sample may mix them at random. The conductivity is the ordered model's. Scattering by disorder is left out, so the disordered alloy's may be several times lower, above all where it mixes unlike masses.", "The conductivity is a mean over directions, for the perfect lattice as it is at 0 K, whether or not that survives to this temperature.", "The force constants were fitted to the forces in 22 randomly displaced supercells, without the long-range forces of Born charges, which need a gap.", "Across weak bonds the value is the least sure: in three layered crystals, other random supercells moved it by 11 to 24%, and the ratio of the best direction to the worst by up to 37%.", "The strongest bonds set the cubic forces' share, which says little of a loosely held atom.", "The carriers' medians are weighted by the heat that each mode carries, and that of the free path needn't be the product of the other two. These medians follow whichever modes still carry the heat, so more scattering can raise them.", "The carriers' speed along a direction is only its part that way, and the figures that name no direction are of the mean.", "Branches are counted from the lowest at each wavevector.", "The phonons' mesh has 675 wavevectors, and a listed mode's share of the heat is that of all its equivalent wavevectors together. The modes nearest Γ also stand for the longer waves that the mesh misses, so their shares, and those of the lowest frequencies, depend on the mesh.", "The grains' walls are taken to scatter every phonon. The values by axis within one grain include tunnelling.", "An element's sites are numbered in the order in which the structure lists them.", "The heat capacity and the diffusivity too are the vibrations' alone.", "The supercells' electrons are smeared by 0.2 eV, which weakens any anomaly that comes from the Fermi surface.", "Wavevectors q are in the reciprocal axes of the conventional cell.", "The values leave out spin–orbit coupling.", "The remaining notes are on the crystal's structure and ground state.", "r²SCAN+rVV10 can give a metal moments that are too large, or that the real one lacks, and can choose the wrong order."], "caution": "Some of these results are doubtful; see the notes after them.", "values": {"conductivity_W_per_m_K": 110, "conductivity_by_axis_W_per_m_K": {"a": 160, "b": 160, "c": 1.1}, "isotopically_pure_conductivity_W_per_m_K": 140, "conductivity_in_100_nm_grains_W_per_m_K": 29, "conductivity_by_axis_within_one_100_nm_grain_W_per_m_K": {"a": 43, "b": 43, "c": 0.4}, "frequency_below_which_heat_is_carried_in_100_nm_grains_cm-1": {"50%": 113, "90%": 161}, "percent_of_heat_by_the_lowest_three_branches_in_100_nm_grains": 29, "lattice_thermal_diffusivity_mm2_per_s": 56, "isochoric_heat_capacity_MJ_per_m3_K": 1.96, "heat_carriers": {"median_free_path_nm": 350, "median_speed_km_per_s": 3.1, "median_lifetime_ps": 62, "percent_of_heat_capacity_that_carries_half_the_heat": 5.3}, "heat_carriers_along_the_best_direction": {"median_speed_km_per_s": 2.7, "median_lifetime_ps": 61, "percent_of_heat_capacity_that_carries_half_the_heat": 3.3}, "heat_carriers_along_the_worst_direction": {"median_speed_km_per_s": 1.3, "median_lifetime_ps": 96, "percent_of_heat_capacity_that_carries_half_the_heat": 0.1}, "frequency_below_which_heat_is_carried_cm-1": {"50%": 102, "90%": 150}, "percent_of_heat_by_frequency_cm-1": {"0 to 60": 19, "60 to 80": 14, "80 to 100": 14, "100 to 120": 21, "120 to 140": 18, "140 to 160": 9, "over 160": 5}, "percent_of_heat_by_branch": {"1": 9, "2": 8, "3": 9, "4": 4, "5": 10, "6": 9, "7 to 36": 51}, "modes_that_carry_the_most_heat": [{"branch": 9, "at": "q = (1/15, 0, 1/3)", "equivalent_wavevectors": 12, "frequency_cm-1": 47, "speed_km_per_s": 5.4, "lifetime_ps": 86, "percent_of_heat": 1.8}, {"branch": 11, "at": "q = (2/15, 1/15, 1/3)", "equivalent_wavevectors": 24, "frequency_cm-1": 113, "speed_km_per_s": 4.0, "lifetime_ps": 75, "percent_of_heat": 1.4}, {"branch": 10, "at": "q = (2/15, 1/15, 1/3)", "equivalent_wavevectors": 24, "frequency_cm-1": 112, "speed_km_per_s": 4.0, "lifetime_ps": 69, "percent_of_heat": 1.4}, {"branch": 9, "at": "q = (2/15, 1/15, 1/3)", "equivalent_wavevectors": 24, "frequency_cm-1": 112, "speed_km_per_s": 4.0, "lifetime_ps": 68, "percent_of_heat": 1.4}, {"branch": 9, "at": "q = (1/15, 0, 0)", "equivalent_wavevectors": 6, "frequency_cm-1": 47, "speed_km_per_s": 5.6, "lifetime_ps": 100, "percent_of_heat": 1.3}, {"branch": 9, "at": "q = (2/15, 0, 1/3)", "equivalent_wavevectors": 12, "frequency_cm-1": 90, "speed_km_per_s": 4.8, "lifetime_ps": 88, "percent_of_heat": 1.1}, {"branch": 9, "at": "q = (1/15, 1/15, 1/3)", "equivalent_wavevectors": 12, "frequency_cm-1": 78, "speed_km_per_s": 5.0, "lifetime_ps": 58, "percent_of_heat": 1.1}, {"branch": 10, "at": "q = (2/15, 0, 1/3)", "equivalent_wavevectors": 12, "frequency_cm-1": 90, "speed_km_per_s": 4.8, "lifetime_ps": 89, "percent_of_heat": 1.0}], "heat_capacity_weighted_anharmonic_linewidth_percent_of_frequency": 0.2, "cubic_forces_at_classical_thermal_displacements_percent_of_harmonic": 12, "four_phonon_percent_of_heat_carrying_phonons_scattering": 4, "tunnelling_percent_of_conductivity": 0}, "structure": {"cell": {"a": 3.165, "c": 24.793}, "sites": [["Cr", "1a", 0, 0, 0], ["W", "1d", "1/3", "2/3", 0.5], ["W", "2g", 0, 0, 0.2488], ["S", "2g", 0, 0, 0.437], ["S", "2h", "1/3", "2/3", 0.0582], ["S", "2i", "2/3", "1/3", 0.1857], ["S", "2i", "2/3", "1/3", 0.3118]], "relaxed_in": "r²SCAN+rVV10", "starting_structure": "a calculated one, made by putting other elements into a structure from the Materials Project or the Crystallography Open Database and relaxing it with the learned potential PET-OMat"}, "ground_state": {"method": "r²SCAN+rVV10", "program": "dft", "energy_above_hull_meV_per_atom": 48, "magnetic_order": "antiferromagnetic"}, "notes_on_the_results": {"notes": ["The forces are those of the antiferromagnetic state that was calculated, at 0 K. Its spins then have less symmetry than the crystal, so the fit averages the force constants over their domains, and misses the harmonic forces by 2.0%. Heat that the spins carry is left out, and so is their scattering of phonons. That scattering would lower the lattice's part, above all where the spins are disordered.", "In r²SCAN+rVV10 the crystal has no gap, or one of under 0.1 eV. Heat that electrons carry, which is most of a good metal's, is left out, and so is their scattering of phonons. In our test, InAs, InSb and black phosphorus, whose calculated gaps are under 0.1 eV, came within 13% of their measured conductivities. Cu, TiC and θ-TaN came within 15% of the lattice's part in published calculations that have that scattering, but W was 4 times as high. Al was about 2 to 3.5 times as high as published even without it. TiN, HfN, TaC and NbC, which were checked for their high values, were 4 to 9 times as high as published lattice parts.", "The conductivity would be 8% higher without four-phonon scattering, and 40% lower in the relaxation-time approximation.", "Our own correction for the longest sound waves, which phono3py's mesh samples poorly, gives 3% of the conductivity.", "By the fitted force constants, the lowest optical mode at Γ is 15 cm⁻¹, moving the atoms mostly perpendicular to c, with 74% of its kinetic energy on W (74% on W2) and 26% on S (13% on S3 and 13% on S4); and the lowest mode of the waves that double the cell, at A, is 7 cm⁻¹, moving the atoms mostly perpendicular to c, with 74% of its kinetic energy on W (42% on W2 and 32% on W1) and 26% on S (11% on S1). Under 40 cm⁻¹ the fit can be off by tens of cm⁻¹, and can hide a weak instability. A mode can be low because its atoms are heavy, so these shares needn't show which atom is held most loosely.", "In its harmonic spectrum, by frozen waves, a mode at Γ or on the zone's boundary is too soft, beside the calculation's noise, to be sure of its frequency or that it's real.", "The remaining notes are on the crystal's structure and ground state.", "A non-collinear magnetic order, of which none was calculated, is likely to be lower.", "In its magnetic order, a distortion shifts atoms by up to 0.01 Å, which is averaged out in the structure that is given.", "The ground state's bands, in r²SCAN+rVV10, touch or overlap only slightly, and that functional can close a real gap."]}, "run_times": {"this_property": ["Drawing of randomly displaced supercells: 4 s on 4 vCPUs (AMD EPYC).", "r²SCAN+rVV10 single point, 26 runs (spin-polarised): from 1.7 min (144 atoms, 6 k-points) to 7.9 min (144 atoms, 24 k-points) on 16 vCPUs (AMD EPYC), summing to 1.9 h.", "r²SCAN+rVV10 single point, 2 runs (240 atoms, 24 k-points, spin-polarised): 9.8 to 14 min each on 32 vCPUs.", "phono3py and FourPhonon, phonon Boltzmann transport with three-phonon scattering and randomly sampled four-phonon processes, after a fit of force constants to given forces (12 atoms, 675 three-phonon q-points): 3.1 min on 16 vCPUs (Intel Xeon).", "Together these used 44 vCPU-hours."]}}